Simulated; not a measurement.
{"material": "amorphous La₄₁Hf₃₆Ti₂₃ oxide", "family": "amorphous high-κ oxides", "design": {"base": "La", "second": "Ti", "second_percent": 23, "third": "Hf", "third_percent": 36, "fourth": null, "fourth_percent": 0, "nitrogen": 0}, "nominal_atomic_percent": {"Hf": 12.88, "La": 14.67, "O": 64.22, "Ti": 8.23}, "method": "One cell of this glass, which learned potentials quenched from the melt and DFT then relaxed. One cell's values scatter about the glass's. Springs kept the hot anions from pairing. So fast a quench leaves more disorder than a real glass has, and the composition may really crystallise or unmix. VASP then calculated the cells in r²SCAN+rVV10 at one k-point, without spin. A cell counts as relaxed if no force is over 0.15 eV/Å. A learned potential proposes how the ions follow a strain or a field, and directions in which it slides are pinned. That can leave one cell's modulus a fifth too high. The moduli are Voigt's averages, an upper bound. Neighbours are counted within 1.32 times the cation's usual distance to its three nearest anions, and their means are over the cations. The mean bond length averages each kind of bond's median. The formation energy is from the elements' crystals and molecules, whose runs had their own cutoff and k-meshes, with no correction. The electrons' responses are plain r²SCAN's. The spectrum is of independent electrons on a finer mesh, with the empty bands raised by HSE06's shift. Tauc's line is fitted where α is 30,000 to 200,000 per cm, and no gap is given where it ends well below the cells' lowest transitions. The index is at 633 nm, from ε∞ in a finite field, with that spectrum's dispersion.", "check_against_measurements": {"summary": "Against measurements on dense films and bulk glasses of oxides and oxynitrides, this method's mean error, and its root-mean-square error in a change, were: density 1% low and 5% (45 cases); Young's modulus 18% low and 21% (29 cases); index 1% high and 3% (34 cases); dielectric constant κ 3% low and 37% (76 cases); Tauc gap 13% low and 23% (31 cases, and 1 with no value). Over amorphous materials of all sorts, they were 1% high and 2% for 50 bond lengths, and 1% high and 13% for 53 coordination numbers. No formation energy or thermal conductivity was compared.", "properties": {"density": {"bar": "met", "least_change_taken_as_resolved": "12%"}, "Young's modulus": {"bar": "missed, with an error in a change of 21% (23% among films), against a bar of 11% and 64% for predicting no change", "least_change_taken_as_resolved": "26%"}, "refractive index": {"bar": "missed, with an error in a change of 4.1% among films, against a bar of 3.5% and 19% for predicting no change", "least_change_taken_as_resolved": "7%"}, "dielectric constant κ": {"bar": "missed, with an error in a change of 37% (45% among films), against a bar of 15% and 90% for predicting no change", "least_change_taken_as_resolved": "57%"}, "Tauc gap": {"bar": "missed, with an error in a change of 23%, against a bar of 9% and 39% for predicting no change", "least_change_taken_as_resolved": "26%"}, "mean bond length": {"bar": "missed, with an error in a change of 2.7% among films, against a bar of 2% and 22% for predicting no change", "least_change_taken_as_resolved": "4%"}, "mean coordination number": {"bar": "missed, with an error in a change of 13% (15% among films), against a bar of 10% and 69% for predicting no change", "least_change_taken_as_resolved": "17%"}}}, "known_limit": "In the comparison with measurements, five of nine films with much La or Zr had a calculated κ of 1.6 to 1.8 times the measured one, though two of LaLuO₃ had a third too little. So a rise in κ that comes from adding either may not be real.", "atoms_in_the_cell": {"Hf": 13, "La": 16, "O": 66, "Ti": 8}, "density_g_per_cm3": 6.884, "youngs_modulus_gpa": 104.692, "mean_coordination": 6.595, "mean_bond_length_angstrom": 2.265, "formation_energy_ev_per_atom": -3.702, "static_dielectric_constant": 22.018, "refractive_index": 2.104, "tauc_gap_ev": 4.609, "bulk_modulus_gpa": 102.338, "shear_modulus_gpa": 39.373, "electronic_dielectric_constant": 4.279, "hse06_gap_between_levels_at_gamma_ev": 4.856, "failures": [], "structure_from_the_learned_potential": {"cubic_cell_side_angstrom": 11.365, "positions_angstrom": {"Hf": [[3.988, 5.367, 3.576], [4.975, 1.306, 3.765], [7.138, 7.011, 3.496], [2.555, 10.815, 1.426], [3.602, 8.488, 7.709], [4.25, 2.141, 0.575], [6.021, 5.74, 6.312], [7.624, 2.262, 0.677], [1.637, 5.824, 5.753], [9.256, 11.226, 7.206], [2.087, 2.765, 3.125], [10.884, 5.685, 9.934], [7.554, 3.458, 3.671]], "La": [[4.764, 8.062, 0.449], [2.145, 11.263, 9.337], [9.315, 5.036, 6.576], [3.65, 2.966, 6.625], [9.752, 8.611, 5.005], [6.178, 9.788, 5.744], [2.985, 5.24, 10.955], [7.321, 10.257, 2.074], [1.687, 11.136, 5.557], [8.64, 8.17, 8.69], [0.235, 2.657, 8.237], [10.152, 11.352, 10.663], [10.866, 5.335, 2.844], [10.323, 1.297, 3.628], [6.24, 10.987, 9.831], [7.897, 5.845, 0.36]], "O": [[7.205, 4.056, 6.149], [7.735, 6.629, 5.476], [6.535, 8.115, 9.871], [5.782, 2.202, 1.951], [9.007, 2.069, 7.003], [8.273, 9.381, 6.618], [1.104, 1.929, 4.648], [3.614, 9.316, 5.634], [7.154, 0.289, 6.854], [6.772, 7.667, 1.601], [5.6, 10.136, 0.503], [0.635, 10.362, 0.714], [1.602, 4.174, 6.844], [0.929, 4.114, 10.201], [0.131, 9.211, 9.751], [5.225, 4.861, 8.093], [1.886, 9.698, 7.685], [0.635, 1.597, 10.584], [3.374, 0.507, 11.226], [10.811, 0.458, 8.402], [5.349, 7.597, 7.099], [5.976, 2.395, 8.07], [3.816, 0.93, 5.338], [10.071, 4.359, 8.653], [9.853, 10.118, 2.749], [2.206, 1.404, 7.631], [10.484, 4.846, 0.479], [9.455, 6.98, 10.546], [4.123, 3.346, 10.218], [1.18, 11.215, 2.943], [9.414, 3.748, 4.271], [7.359, 6.218, 8.066], [2.659, 9.189, 11.264], [8.219, 1.667, 2.719], [1.826, 4.663, 3.787], [3.35, 9.333, 2.486], [7.595, 8.903, 4.024], [10.719, 6.865, 8.163], [5.098, 7.499, 4.05], [7.986, 0.256, 0.259], [7.441, 3.749, 10.465], [0.376, 7.948, 1.608], [2.555, 6.923, 4.189], [10.225, 11.235, 5.421], [9.666, 2.271, 0.118], [10.67, 9.296, 7.157], [6.135, 5.122, 3.819], [0.643, 9.078, 4.282], [0.273, 2.888, 2.075], [5.751, 10.869, 3.67], [11.095, 6.135, 5.234], [8.525, 10.522, 9.1], [8.949, 6.514, 2.835], [6.518, 2.064, 4.862], [2.834, 3.451, 1.201], [5.969, 1.808, 10.763], [3.377, 1.132, 2.37], [7.818, 4.042, 1.78], [3.964, 3.28, 3.904], [3.879, 6.096, 1.706], [4.035, 5.329, 5.703], [1.185, 6.836, 10.451], [3.924, 7.292, 9.351], [5.618, 5.624, 10.588], [1.907, 7.244, 7.177], [4.377, 10.133, 8.544]], "Ti": [[5.731, 6.656, 9.045], [11.311, 3.048, 0.22], [3.526, 8.406, 4.061], [0.983, 8.481, 11.295], [7.212, 2.136, 6.7], [5.864, 3.601, 9.547], [0.185, 9.592, 2.601], [0.487, 8.379, 8.049]]}}, "structure_relaxed_by_dft": {"cubic_cell_side_angstrom": 11.3, "positions_angstrom": {"Hf": [[3.934, 5.339, 3.522], [4.936, 1.291, 3.754], [7.087, 6.983, 3.459], [2.541, 10.76, 1.404], [3.588, 8.418, 7.662], [4.217, 2.161, 0.593], [5.97, 5.694, 6.21], [7.599, 2.282, 0.716], [1.64, 5.786, 5.709], [9.23, 11.142, 7.164], [2.071, 2.731, 3.142], [10.835, 5.639, 9.86], [7.481, 3.432, 3.702]], "La": [[4.737, 8.065, 0.374], [2.134, 11.202, 9.303], [9.269, 4.995, 6.548], [3.631, 2.943, 6.61], [9.686, 8.491, 4.952], [6.112, 9.747, 5.726], [2.986, 5.221, 10.846], [7.272, 10.211, 2.053], [1.63, 11.058, 5.567], [8.603, 8.125, 8.64], [0.22, 2.635, 8.175], [10.095, 11.298, 10.617], [10.776, 5.285, 2.845], [10.255, 1.295, 3.603], [6.227, 11.034, 9.722], [7.851, 5.835, 0.335]], "O": [[7.152, 3.999, 6.056], [7.715, 6.579, 5.428], [6.542, 7.98, 9.843], [5.744, 2.263, 1.987], [8.989, 2.047, 6.972], [8.223, 9.322, 6.581], [1.088, 1.924, 4.671], [3.564, 9.246, 5.609], [7.112, 0.268, 6.88], [6.719, 7.628, 1.573], [5.567, 10.13, 0.451], [0.614, 10.304, 0.702], [1.564, 4.144, 6.806], [0.949, 4.098, 10.118], [0.031, 9.152, 9.696], [5.198, 4.808, 7.99], [1.871, 9.607, 7.693], [0.662, 1.585, 10.541], [3.375, 0.522, 11.163], [10.794, 0.423, 8.355], [5.337, 7.533, 7.046], [5.982, 2.365, 8.072], [3.778, 0.903, 5.317], [9.973, 4.306, 8.639], [9.77, 10.079, 2.708], [2.204, 1.395, 7.597], [10.47, 4.82, 0.475], [9.439, 6.952, 10.505], [4.061, 3.297, 10.124], [1.169, 11.157, 2.93], [9.364, 3.709, 4.261], [7.343, 6.149, 7.989], [2.616, 9.172, 11.143], [8.133, 1.643, 2.73], [1.808, 4.638, 3.78], [3.347, 9.273, 2.428], [7.518, 8.859, 4.006], [10.625, 6.786, 8.076], [5.06, 7.444, 4.063], [7.939, 0.291, 0.245], [7.461, 3.729, 10.42], [0.361, 7.89, 1.576], [2.512, 6.9, 4.123], [10.213, 11.181, 5.397], [9.642, 2.259, 0.184], [10.618, 9.228, 7.101], [6.073, 5.098, 3.832], [0.627, 9.017, 4.246], [0.274, 2.864, 2.1], [5.662, 10.772, 3.629], [11.019, 6.12, 5.197], [8.488, 10.47, 9.06], [8.946, 6.589, 2.856], [6.485, 1.982, 4.87], [2.81, 3.472, 1.226], [5.942, 1.871, 10.75], [3.353, 1.136, 2.355], [7.81, 4.072, 1.828], [3.943, 3.251, 3.92], [3.86, 6.094, 1.666], [3.953, 5.319, 5.655], [1.198, 6.837, 10.275], [3.919, 7.229, 9.3], [5.583, 5.491, 10.474], [1.906, 7.184, 7.143], [4.419, 10.064, 8.445]], "Ti": [[5.724, 6.585, 8.947], [11.285, 3.031, 0.241], [3.5, 8.366, 4.017], [0.94, 8.429, 11.203], [7.185, 2.109, 6.693], [5.837, 3.61, 9.538], [0.164, 9.539, 2.571], [0.475, 8.299, 8.022]]}}, "run_times": ["melt and quench on the learned potential PET-MAD-S 1.6 (with VASP's single points, to correct its pressure), 6 runs (98 to 103 atoms): 8,024 to 16,709 s each on 4 vCPUs (AMD EPYC).", "r²SCAN+rVV10 relaxation in VASP, 6 runs (98 to 103 atoms): 367 to 2,422 s each on 16 vCPUs (AMD EPYC, Intel Xeon).", "r²SCAN response to a field in VASP, 4 runs (98 to 103 atoms): 1,535 to 4,609 s each on 16 vCPUs (AMD EPYC, Intel Xeon).", "r²SCAN+rVV10 force constants in VASP, 4 runs (98 to 103 atoms): 903 to 1,500 s each on 16 vCPUs (AMD EPYC, Intel Xeon).", "r²SCAN+rVV10 elastic constants in VASP, 6 runs (98 to 103 atoms): 2,072 to 3,828 s each on 16 vCPUs (AMD EPYC).", "HSE06 levels in VASP, 4 runs (98 to 103 atoms): 394 to 582 s each on 16 vCPUs (AMD EPYC, Intel Xeon).", "r²SCAN optical spectrum in VASP, 4 runs (98 to 103 atoms): 975 to 1,465 s each on 16 vCPUs (AMD EPYC, Intel Xeon)."]}